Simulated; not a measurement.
{"formula": "Zr6Ru7Al16", "space_group": "Fm-3m", "property": "surface energy and work function", "of": {"face": "(1 1 1)", "terminations": ["half a plane of Zr, with 3 Al at 0.29 Å beneath it as cut", "half a plane of Zr, with 3 Al at 1.24 Å beneath it as cut"]}, "method": {"name": "r²SCAN on a slab", "program": "dft", "known_error": "In our r²SCAN tests on four faces of Fe and Ni, work functions were 0.25 to 1.0 eV too low, and Fe's mean surface energy matched measurement; other magnets' are untested."}, "notes": ["The slab was started in the crystal's magnetic order, and no other was tried at the face.", "The surface stress is rough: in our test on one face of a metal, it went from 0.8 to 1.9 N/m with the mesh and the thickness.", "The cut leaves half of one plane on each side, and a face that ends in a whole plane can have very different values.", "The cut breaks 18.3 Al–Al (2.76 to 2.97 Å), 18.3 Zr–Al (2.91 to 3.00 Å), 10.7 Ru–Al (2.50 to 2.71 Å), 9.2 Zr–Ru (3.11 to 3.13 Å) and 4.6 Zr–Zr (3.56 to 3.61 Å) bonds per nm², for the two new faces together.", "The slab's two sides differ, so its energy and stress are their means, and any pair of numbers is in the order of the terminations.", "The slab is bare and stoichiometric. A learned potential (PET-OMat) chose its cut and starting positions, from which r²SCAN relaxed it, with its middle held. A reconstruction may have been missed, and no other thickness was tried."], "caution": "The crystal's structure or ground state is in some doubt; see the notes after the results.", "structure": {"cell": {"a": 12.293}, "sites": [["Zr", "24e", 0.2943, 0, 0], ["Ru", "4a", 0, 0, 0], ["Ru", "24d", 0, 0.25, 0.25], ["Al", "32f", 0.1194, 0.1194, 0.1194], ["Al", "32f", 0.3353, 0.3353, 0.3353]], "relaxed_in": "r²SCAN", "starting_structure": "a calculated one from the Materials Project", "slab": {"atoms": 116, "thickness_A": 14.2, "surface_cell": {"a": 8.71, "b": 15.03, "gamma": 90.0}}}, "values": {"mean_surface_energy_J_per_m2": 2.0, "work_function_eV": [3.84, 3.63], "mean_tensile_surface_stress_averaged_over_directions_N_per_m": 1.3, "outer_atoms_move_out_from_slab_middle_A": [{"Zr": {"least": -0.38, "greatest": -0.23}}, {"Zr": -0.39}]}, "ground_state": {"method": "r²SCAN", "program": "dft", "energy_above_hull_meV_per_atom": 23, "magnetic_order": "antiferromagnetic"}, "notes_on_the_results": {"notes": ["Another cut of this face gives 1.95 J/m², as the mean of its two sides.", "The remaining notes are on the crystal's structure and ground state.", "Only some starts reach its moments, and DFT often gives such a metal moments that the real one lacks, so this one's may not be real.", "In its magnetic order, a distortion strains the crystal by up to 0.4% and shifts atoms by up to 0.03 Å, which is averaged out in the structure that is given."]}, "run_times": {"this_property": ["The learned potential PET-OMat, first guess at the structure, which DFT may not use (58 atoms): 10 s on 4 vCPUs (Intel Xeon).", "The learned potential PET-OMat, screening and relaxations of candidate slabs, 5 runs: from 10 s (at most 96 atoms) to 3.4 min (at most 175 atoms, 5 faces) on 16 vCPUs, summing to 7.7 min.", "r²SCAN relaxation in a fixed cell, 6 runs (spin-polarised, cell with vacuum): from 2.2 min (58 atoms, 25 k-points, 7 steps) to 20 min (116 atoms, 15 k-points, 11 steps) on 16 vCPUs, summing to 53 min.", "r²SCAN relaxation in a fixed cell (116 atoms, 15 k-points, spin-polarised, cell with vacuum, 12 steps): 46 s on one H100 GPU.", "r²SCAN single point, 4 runs (spin-polarised): from 7 s (58 atoms, 294 k-points) to 24 s (116 atoms, 28 k-points, cell with vacuum) on one H100 GPU, summing to 61 s.", "r²SCAN single point, 5 runs (spin-polarised): from 3.1 min (58 atoms, 49 k-points, cell with vacuum) to 15 min (116 atoms, 35 k-points, cell with vacuum) on 16 vCPUs, summing to 38 min.", "Together these used 26 vCPU-hours and 1.8 min of an H100.", "These runs were for 6 cuts of its faces together."]}}